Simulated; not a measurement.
{"material": "NiGe on AlGaN₂(0001)", "family": "contacts to nitride semiconductors", "design": {"semiconductor": "AlGaN2", "face": "(0001)", "contact": "NiGe"}, "name": "NiGe on AlGaN₂(0001)", "semiconductor": "AlGaN2", "semiconductor_face": "(0001)", "contact": "NiGe", "contact_structure": "MnP type", "contact_space_group": "Pnma", "spin": "none, so any magnetic order is left out", "terminating_element": null, "segregated_element": null, "method": "Periodic cells of alternating semiconductor and contact, each with two interfaces and its own orientation of the contact, which takes the strain. The learned potential PET-MAD chose each cell's endings and arrangement. Our DFT code then relaxed all but the semiconductor's middle in r²SCAN (with that build's own PAW datasets, at 510 eV). That build's own runs of the bulk crystals set its energies and levels against tables of the crystals' lattices, energies of formation and HSE06 band edges. Those tables and the comparison with measurements were made beforehand, with older builds of our DFT code. A barrier joins r²SCAN's Fermi level to the bulk's HSE06 band edges through the electrostatic potential in that middle, with spin–orbit coupling in the valence edge. It is the named face's, and the interface energy is the mean of that face's and the opposite one's. The interface energy is against the bulk semiconductor and the strained contact, whose strain energy is the learned potential's, at the chemical potentials given, which are in the middle of any range that is left free, and against the pure element for any added atoms. That with no reservoir has each cell at the potentials that favour it least, of those that the two crystals allow with the difference between the two mixed elements held as given. A relaxation has settled once its forces are under 0.12 eV/Å and the next step promises under 0.03 eV, or once they are under 0.35 eV/Å and two steps have gained under 0.03 eV.", "check_against_measurements": {"summary": "This method failed its comparison with measurements on such contacts. Against published electron barriers of 13 contacts on GaN and AlN, it was 1.16 eV off (root mean square), though studies of n-type and p-type layers differ by more than that among themselves. Within one study, the difference between two contacts was 1.00 eV off, which is worse than the 0.42 eV of predicting none. AlGaN₂, BN, most compounds and interface energies are unchecked. That comparison came before the search was made to favour stoichiometric faces, and a rerun of most of its cases was still worse than predicting none. The calculated gaps of GaN and AlN are 3.15 and 5.61 eV, against a measured 3.43 (Liu et al., MRS Proceedings) and 6.02 (Physical Review B 82, 075208, 2010). So these values are this method's, and aren't known to be a real contact's.", "properties": {}}, "notes": ["across this face the ordered alloy is a stack of pure planes, and each face is tried with only three of its four endings, so which parent compound's layer the contact meets, and a surplus of up to a plane, needn't be a preference", "on this polar face the barrier is rough, as the potential's slope in the semiconductor's middle is followed in a straight line to the face", "every interface is clean and at 0 K; the search lets the outer 3 to 4 Å of each crystal mix, which for a reactive metal can take up most or all of the contact, as that may be only 11 Å thick", "the search is short and can miss the lowest arrangement, and the barriers have no image lowering or band bending", "the k-mesh is shifted to leave out the zone's centre, so states at a band's very edge aren't sampled; a negative barrier means that the Fermi level lies in the band, and its size is rough", "VASP supplied the band edges' small steps from the k-mesh to the true extrema, and the spin–orbit shift", "the two mixed elements' chemical potentials differ as the energies of formation of AlN and GaN do, or as nearly as the contact allows", "in choosing the cells, any more or less N than a stoichiometric face has was priced at whichever end of the semiconductor's range of chemical potentials favours it least", "AlGaN₂ is an ordered crystal, which stands for the alloy with equal parts", "the search could add or remove outer atoms, so the element that meets the contact needn't be the one that usually ends this face"], "electron_barrier_eV": 1.96, "hole_barrier_eV": 2.23, "hse06_band_gap_eV": 4.18, "interface_energy_J_per_m2": 1.59, "interface_energy_with_no_reservoir_J_per_m2": 1.68, "values_are": "means over the cells", "cells_without_a_result": 0, "barrier_standard_error_eV": 0.19, "barrier_standard_error_is": "from the 0.27 eV by which such a contact's cells usually scatter", "chemical_potentials_against_the_elements_eV": {"Al": -2.6, "Ga": -0.65, "N": -0.65, "Ni": -0.26, "Ge": -0.26}, "cells": [{"contact_face": "(011)", "contact_strains_percent": [2.6, -6.8], "area_angstrom2": 34.3, "formula": "Al16Ga20Ge18N36Ni16", "electron_barrier_eV": 2.06, "hole_barrier_eV": 2.12, "interface_energy_J_per_m2": 1.38, "rough_electron_barrier_at_the_opposite_face_eV": 1.91, "k_mesh": [6, 4, 1], "largest_force_eV_per_angstrom": 0.075, "relaxation_settled": true, "thickest_mixed_layer_angstrom": 0.0, "contact_atoms": 34, "contact_atoms_over_3.6_angstrom_from_the_semiconductors": 24, "structure_from_the_learned_potential": {"lattice_angstrom": [[-0.0, 5.448, 0.0], [-6.291, 0.0, 0.0], [2.804, 2.753, 36.82]], "species": ["Ge", "Ge", "Ge", "Ge", "Ni", "Ni", "Ni", "Ni", "Ge", "Ge", "N", "N", "N", "N", "Ga", "Ga", "Ga", "Ga", "N", "N", "N", "N", "Al", "Al", "Al", "Al", "N", "N", "N", "N", "Ga", "Ga", "Ga", "Ga", "N", "N", "N", "N", "Al", "Al", "Al", "Al", "N", "N", "N", "N", "Ga", "Ga", "Ga", "Ga", "N", "N", "N", "N", "Al", "Al", "Al", "Al", "N", "N", "N", "N", "Ga", "Ga", "Ga", "Ga", "N", "N", "N", "N", "Al", "Al", "Al", "Al", "N", "N", "N", "N", "Ga", "Ga", "Ga", "Ga", "Ge", "Ge", "Ge", "Ge", "Ni", "Ni", "Ni", "Ni", "Ge", "Ge", "Ge", "Ge", "Ni", "Ni", "Ni", "Ni", "Ge", "Ge", "Ge", "Ge", "Ni", "Ni", "Ni", "Ni"], "cartesian_positions_angstrom": [[-4.709, 4.095, -15.046], [-1.584, 4.085, -15.092], [-3.148, 2.088, -14.115], [-0.006, 2.065, -14.057], [-1.6, 0.395, -13.65], [-4.699, 0.411, -13.63], [-1.589, 3.18, -12.646], [-4.71, 3.181, -12.642], [-6.297, 4.941, -12.251], [-3.145, 4.938, -12.225], [-1.574, 2.762, -10.631], [-4.718, 2.762, -10.631], [-0.002, 5.418, -10.43], [-3.145, 5.419, -10.413], [-0.0, 1.859, -9.97], [-3.146, 1.862, -9.964], [-1.57, 4.487, -9.76], [-4.722, 4.488, -9.761], [-0.0, 1.82, -7.952], [-3.146, 1.82, -7.949], [-1.572, 4.536, -7.849], [-4.72, 4.537, -7.85], [-4.719, 2.706, -7.323], [-1.573, 2.705, -7.322], [-3.146, 0.018, -7.31], [-0.001, 0.019, -7.308], [-3.147, 5.455, -5.426], [-4.719, 2.719, -5.432], [-0.001, 0.008, -5.425], [-1.574, 2.718, -5.432], [-4.719, 4.54, -4.761], [-6.292, 1.819, -4.752], [-1.574, 4.54, -4.762], [-3.147, 1.818, -4.752], [-4.718, 4.54, -2.798], [-6.291, 1.816, -2.798], [-1.573, 4.54, -2.798], [-3.145, 1.816, -2.798], [-3.145, 5.448, -2.226], [-4.718, 2.724, -2.226], [0.0, 0.0, -2.226], [-1.573, 2.724, -2.226], [-3.145, 5.448, -0.334], [-4.718, 2.724, -0.334], [0.0, 0.0, -0.334], [-1.573, 2.724, -0.334], [-4.718, 4.54, 0.334], [-6.291, 1.816, 0.334], [-1.573, 4.54, 0.334], [-3.145, 1.816, 0.334], [-4.718, 4.54, 2.3], [-6.291, 1.816, 2.3], [-1.573, 4.54, 2.3], [-3.145, 1.816, 2.3], [-3.145, 5.448, 2.872], [-4.718, 2.724, 2.872], [0.0, 0.0, 2.872], [-1.573, 2.724, 2.872], [-3.148, 5.448, 4.769], [-4.717, 2.724, 4.775], [-0.004, 0.0, 4.77], [-1.573, 2.725, 4.774], [-4.721, 4.544, 5.421], [-6.291, 1.814, 5.425], [-1.577, 4.543, 5.424], [-3.143, 1.813, 5.427], [-4.724, 4.546, 7.392], [-1.584, 4.545, 7.398], [-6.286, 1.809, 7.403], [-3.135, 1.813, 7.408], [-4.712, 2.733, 7.932], [-1.56, 2.735, 7.945], [-0.009, 5.436, 7.963], [-3.157, 5.442, 7.969], [-4.694, 2.743, 9.826], [-1.535, 2.748, 9.854], [-0.033, 5.421, 9.88], [-3.184, 5.442, 9.896], [-3.119, 1.834, 10.435], [-6.256, 1.805, 10.45], [-4.756, 4.521, 10.595], [-1.612, 4.543, 10.602], [-2.836, 2.007, 12.918], [-5.716, 1.72, 12.883], [-5.016, 4.193, 13.183], [-1.925, 4.686, 13.193], [-3.758, 0.394, 14.353], [-0.66, 3.069, 14.521], [-0.135, 0.235, 14.481], [-3.292, 3.192, 14.88], [-1.904, 1.382, 15.681], [-5.118, 1.708, 15.731], [-3.524, 4.87, 16.565], [-0.352, 4.506, 16.515], [-2.092, 3.119, 17.323], [-5.216, 0.385, 17.984], [-4.889, 3.173, 17.439], [-1.789, 0.377, 17.972], [-0.357, 2.116, 18.707], [-3.482, 1.916, 18.787], [-5.053, 4.181, 19.635], [-1.931, 4.133, 19.576], [-3.481, 3.116, 21.049], [-0.38, 0.367, 20.328], [-0.351, 3.122, 21.013], [-3.45, 0.319, 20.407]]}, "structure_relaxed_in_r2scan": {"lattice_angstrom": [[0.0, 5.448, 0.0], [-6.291, 0.0, 0.0], [3.143, 2.689, 36.921]], "species": ["Ge", "Ge", "Ge", "Ge", "Ni", "Ni", "Ni", "Ni", "Ge", "Ge", "N", "N", "N", "N", "Ga", "Ga", "Ga", "Ga", "N", "N", "N", "N", "Al", "Al", "Al", "Al", "N", "N", "N", "N", "Ga", "Ga", "Ga", "Ga", "N", "N", "N", "N", "Al", "Al", "Al", "Al", "N", "N", "N", "N", "Ga", "Ga", "Ga", "Ga", "N", "N", "N", "N", "Al", "Al", "Al", "Al", "N", "N", "N", "N", "Ga", "Ga", "Ga", "Ga", "N", "N", "N", "N", "Al", "Al", "Al", "Al", "N", "N", "N", "N", "Ga", "Ga", "Ga", "Ga", "Ge", "Ge", "Ge", "Ge", "Ni", "Ni", "Ni", "Ni", "Ge", "Ge", "Ge", "Ge", "Ni", "Ni", "Ni", "Ni", "Ge", "Ge", "Ge", "Ge", "Ni", "Ni", "Ni", "Ni"], "cartesian_positions_angstrom": [[-4.706, 4.096, -15.076], [-1.583, 4.118, -15.095], [-3.148, 2.005, -14.027], [0.001, 2.119, -14.04], [-1.486, 0.394, -13.637], [-4.806, 0.391, -13.629], [-1.627, 3.181, -12.628], [-4.665, 3.184, -12.63], [-6.293, 4.856, -12.211], [-3.146, 4.977, -12.266], [-1.576, 2.763, -10.598], [-4.716, 2.763, -10.597], [-0.001, 5.405, -10.414], [-3.145, 5.425, -10.432], [-0.0, 1.856, -9.98], [-3.146, 1.86, -9.967], [-1.582, 4.492, -9.761], [-4.71, 4.493, -9.762], [0.0, 1.813, -7.946], [-3.146, 1.818, -7.939], [-1.577, 4.534, -7.841], [-4.714, 4.536, -7.842], [-4.72, 2.705, -7.327], [-1.571, 2.703, -7.327], [-3.146, 0.018, -7.306], [-0.001, 0.013, -7.313], [-3.146, 5.453, -5.416], [-4.719, 2.717, -5.428], [-0.0, 0.005, -5.42], [-1.573, 2.717, -5.428], [-4.719, 4.537, -4.765], [-6.291, 1.817, -4.756], [-1.572, 4.538, -4.765], [-3.146, 1.818, -4.756], [-4.718, 4.54, -2.798], [-6.291, 1.816, -2.798], [-1.573, 4.54, -2.798], [-3.145, 1.816, -2.798], [-3.145, 5.448, -2.226], [-4.718, 2.724, -2.226], [0.0, 0.0, -2.226], [-1.573, 2.724, -2.226], [-3.145, 5.448, -0.334], [-4.718, 2.724, -0.334], [0.0, 0.0, -0.334], [-1.573, 2.724, -0.334], [-4.718, 4.54, 0.334], [-6.291, 1.816, 0.334], [-1.573, 4.54, 0.334], [-3.145, 1.816, 0.334], [-4.718, 4.54, 2.3], [-6.291, 1.816, 2.3], [-1.573, 4.54, 2.3], [-3.145, 1.816, 2.3], [-3.145, 5.448, 2.872], [-4.718, 2.724, 2.872], [0.0, 0.0, 2.872], [-1.573, 2.724, 2.872], [-3.145, 5.449, 4.763], [-4.716, 2.724, 4.769], [0.002, 0.001, 4.763], [-1.571, 2.726, 4.768], [-4.717, 4.544, 5.43], [-6.29, 1.813, 5.431], [-1.572, 4.545, 5.428], [-3.143, 1.813, 5.431], [-4.716, 4.544, 7.39], [-1.57, 4.549, 7.387], [-6.29, 1.81, 7.394], [-3.139, 1.808, 7.394], [-4.715, 2.728, 7.949], [-1.57, 2.737, 7.951], [0.002, 5.44, 7.986], [-3.144, 5.44, 7.987], [-4.712, 2.738, 9.825], [-1.568, 2.751, 9.831], [-0.002, 5.432, 9.896], [-3.141, 5.437, 9.899], [-3.128, 1.835, 10.486], [-6.298, 1.833, 10.476], [-4.716, 4.523, 10.594], [-1.573, 4.527, 10.634], [-3.391, 1.905, 12.906], [-6.007, 1.881, 12.884], [-4.728, 4.373, 13.207], [-1.597, 4.472, 13.205], [-3.23, 0.26, 14.517], [-0.249, 3.112, 14.846], [0.057, 0.252, 14.514], [-2.946, 3.122, 14.92], [-1.577, 1.39, 15.786], [-4.736, 1.596, 15.729], [-3.169, 4.778, 16.704], [0.009, 4.635, 16.645], [-1.667, 3.082, 17.413], [-4.839, 0.302, 18.157], [-4.63, 3.085, 17.467], [-1.461, 0.32, 18.124], [-0.005, 2.04, 18.82], [-3.145, 1.895, 18.829], [-4.715, 4.078, 19.76], [-1.58, 4.092, 19.706], [-3.117, 3.062, 21.126], [-0.003, 0.303, 20.452], [-0.03, 3.066, 21.135], [-3.148, 0.284, 20.487]]}}, {"contact_face": "(110)", "contact_strains_percent": [-0.6, -6.1], "area_angstrom2": 34.3, "formula": "Al16Ga20Ge18N36Ni17", "electron_barrier_eV": 1.85, "hole_barrier_eV": 2.33, "interface_energy_J_per_m2": 1.8, "rough_electron_barrier_at_the_opposite_face_eV": 2.13, "k_mesh": [6, 4, 1], "largest_force_eV_per_angstrom": 0.1, "relaxation_settled": true, "thickest_mixed_layer_angstrom": 0.0, "contact_atoms": 35, "contact_atoms_over_3.6_angstrom_from_the_semiconductors": 24, "structure_from_the_learned_potential": {"lattice_angstrom": [[-0.0, 5.448, 0.0], [-6.291, 0.0, 0.0], [-2.536, -2.711, 36.931]], "species": ["Ge", "Ge", "Ni", "Ni", "Ge", "Ge", "Ni", "Ni", "Ge", "Ge", "Ni", "N", "N", "N", "N", "Ga", "Ga", "Ga", "Ga", "N", "N", "N", "N", "Al", "Al", "Al", "Al", "N", "N", "N", "N", "Ga", "Ga", "Ga", "Ga", "N", "N", "N", "N", "Al", "Al", "Al", "Al", "N", "N", "N", "N", "Ga", "Ga", "Ga", "Ga", "N", "N", "N", "N", "Al", "Al", "Al", "Al", "N", "N", "N", "N", "Ga", "Ga", "Ga", "Ga", "N", "N", "N", "N", "Al", "Al", "Al", "Al", "N", "N", "N", "N", "Ga", "Ga", "Ga", "Ga", "Ge", "Ge", "Ni", "Ni", "Ge", "Ge", "Ni", "Ni", "Ge", "Ge", "Ni", "Ni", "Ge", "Ge", "Ni", "Ni", "Ge", "Ge", "Ni", "Ni", "Ge", "Ge", "Ni", "Ni"], "cartesian_positions_angstrom": [[-1.054, 0.147, -15.703], [-4.74, 1.22, -15.098], [-5.592, 4.434, -14.641], [-2.445, 1.686, -14.6], [-3.51, 3.76, -13.939], [-0.467, 2.699, -13.672], [-1.537, 4.867, -13.574], [-4.69, 2.127, -12.678], [-6.054, 0.251, -12.432], [-3.067, 0.452, -12.268], [-2.227, 2.659, -12.269], [-4.723, 2.689, -10.638], [-6.257, 5.448, -10.543], [-1.612, 2.72, -10.463], [-3.129, 0.026, -10.424], [-0.0, 1.854, -9.887], [-4.703, 4.471, -9.9], [-1.545, 4.526, -9.866], [-3.192, 1.865, -9.771], [-4.717, 4.526, -7.928], [0.001, 1.816, -7.915], [-1.561, 4.544, -7.906], [-3.159, 1.82, -7.845], [-6.283, 0.003, -7.328], [-3.145, 5.438, -7.32], [-1.568, 2.726, -7.313], [-4.732, 2.725, -7.295], [-3.147, 5.443, -5.432], [-4.726, 2.727, -5.416], [0.003, 0.002, -5.438], [-1.571, 2.725, -5.427], [-4.719, 4.543, -4.752], [-6.294, 1.814, -4.752], [-1.571, 4.541, -4.758], [-3.146, 1.815, -4.76], [-4.718, 4.54, -2.798], [-6.291, 1.816, -2.798], [-1.573, 4.54, -2.798], [-3.145, 1.816, -2.798], [-3.145, 5.448, -2.226], [-4.718, 2.724, -2.226], [0.0, 0.0, -2.226], [-1.573, 2.724, -2.226], [-3.145, 5.448, -0.334], [-4.718, 2.724, -0.334], [0.0, 0.0, -0.334], [-1.573, 2.724, -0.334], [-4.718, 4.54, 0.334], [-6.291, 1.816, 0.334], [-1.573, 4.54, 0.334], [-3.145, 1.816, 0.334], [-4.718, 4.54, 2.3], [-6.291, 1.816, 2.3], [-1.573, 4.54, 2.3], [-3.145, 1.816, 2.3], [-3.145, 5.448, 2.872], [-4.718, 2.724, 2.872], [0.0, 0.0, 2.872], [-1.573, 2.724, 2.872], [-3.147, 5.45, 4.77], [-4.719, 2.726, 4.77], [0.001, -0.002, 4.768], [-1.578, 2.726, 4.778], [-4.717, 4.542, 5.426], [-6.29, 1.814, 5.415], [-1.573, 4.548, 5.427], [-3.152, 1.813, 5.43], [-4.714, 4.543, 7.398], [-1.567, 4.552, 7.406], [-3.159, 1.808, 7.413], [-6.289, 1.811, 7.381], [-1.569, 2.724, 7.911], [-4.737, 2.736, 7.955], [-6.275, 5.452, 7.969], [-3.149, 5.435, 7.982], [-1.57, 2.722, 9.792], [-4.769, 2.746, 9.86], [-6.248, 5.463, 9.887], [-3.142, 5.423, 9.92], [-0.034, 1.822, 10.484], [-3.16, 1.824, 10.409], [-1.536, 4.527, 10.518], [-4.712, 4.526, 10.71], [-3.132, 2.781, 12.64], [-0.513, 3.881, 12.749], [-4.573, 4.435, 13.301], [-1.209, 1.702, 13.442], [-5.266, 1.214, 13.697], [-2.673, 0.026, 14.184], [-3.5, 2.333, 14.87], [-0.405, 5.099, 14.825], [-1.195, 2.866, 15.435], [-4.881, 3.959, 15.746], [-5.654, 1.684, 16.264], [-2.603, 4.409, 16.383], [-3.368, 1.175, 16.888], [-0.755, 0.117, 17.246], [-1.52, 2.345, 17.823], [-4.777, 5.066, 17.871], [-5.552, 2.828, 18.403], [-2.926, 3.924, 18.75], [-3.72, 1.658, 19.239], [-0.65, 4.408, 19.361], [-1.403, 1.219, 19.911], [-5.107, 0.111, 20.264], [-5.874, 2.312, 20.945], [-2.804, 5.088, 20.83]]}, "structure_relaxed_in_r2scan": {"lattice_angstrom": [[0.0, 5.448, 0.0], [-6.291, 0.0, 0.0], [-2.632, -2.702, 36.934]], "species": ["Ge", "Ge", "Ni", "Ni", "Ge", "Ge", "Ni", "Ni", "Ge", "Ge", "Ni", "N", "N", "N", "N", "Ga", "Ga", "Ga", "Ga", "N", "N", "N", "N", "Al", "Al", "Al", "Al", "N", "N", "N", "N", "Ga", "Ga", "Ga", "Ga", "N", "N", "N", "N", "Al", "Al", "Al", "Al", "N", "N", "N", "N", "Ga", "Ga", "Ga", "Ga", "N", "N", "N", "N", "Al", "Al", "Al", "Al", "N", "N", "N", "N", "Ga", "Ga", "Ga", "Ga", "N", "N", "N", "N", "Al", "Al", "Al", "Al", "N", "N", "N", "N", "Ga", "Ga", "Ga", "Ga", "Ge", "Ge", "Ni", "Ni", "Ge", "Ge", "Ni", "Ni", "Ge", "Ge", "Ni", "Ni", "Ge", "Ge", "Ni", "Ni", "Ge", "Ge", "Ni", "Ni", "Ge", "Ge", "Ni", "Ni"], "cartesian_positions_angstrom": [[-1.026, 0.164, -15.708], [-4.742, 1.213, -15.109], [-5.596, 4.429, -14.596], [-2.472, 1.661, -14.608], [-3.509, 3.751, -13.917], [-0.482, 2.685, -13.677], [-1.569, 4.896, -13.594], [-4.702, 2.132, -12.676], [-6.05, 0.239, -12.463], [-3.067, 0.483, -12.261], [-2.225, 2.689, -12.283], [-4.727, 2.695, -10.577], [-6.256, 5.449, -10.56], [-1.621, 2.714, -10.45], [-3.13, 0.03, -10.412], [-0.009, 1.851, -9.897], [-4.704, 4.481, -9.9], [-1.544, 4.524, -9.887], [-3.194, 1.865, -9.767], [-4.719, 4.53, -7.914], [-0.002, 1.812, -7.905], [-1.56, 4.545, -7.904], [-3.16, 1.82, -7.829], [-6.285, 0.003, -7.33], [-3.144, 5.439, -7.325], [-1.568, 2.727, -7.322], [-4.736, 2.726, -7.304], [-3.145, 5.442, -5.424], [-4.725, 2.728, -5.412], [0.003, 0.002, -5.428], [-1.571, 2.726, -5.422], [-4.719, 4.543, -4.759], [-6.294, 1.816, -4.759], [-1.57, 4.541, -4.763], [-3.146, 1.816, -4.769], [-4.718, 4.54, -2.798], [-6.291, 1.816, -2.798], [-1.573, 4.54, -2.798], [-3.145, 1.816, -2.798], [-3.145, 5.448, -2.226], [-4.718, 2.724, -2.226], [0.0, 0.0, -2.226], [-1.573, 2.724, -2.226], [-3.145, 5.448, -0.334], [-4.718, 2.724, -0.334], [0.0, 0.0, -0.334], [-1.573, 2.724, -0.334], [-4.718, 4.54, 0.334], [-6.291, 1.816, 0.334], [-1.573, 4.54, 0.334], [-3.145, 1.816, 0.334], [-4.718, 4.54, 2.3], [-6.291, 1.816, 2.3], [-1.573, 4.54, 2.3], [-3.145, 1.816, 2.3], [-3.145, 5.448, 2.872], [-4.718, 2.724, 2.872], [0.0, 0.0, 2.872], [-1.573, 2.724, 2.872], [-3.14, 5.449, 4.765], [-4.712, 2.726, 4.765], [0.007, -0.002, 4.763], [-1.572, 2.726, 4.772], [-4.71, 4.542, 5.433], [-6.284, 1.814, 5.422], [-1.567, 4.547, 5.433], [-3.146, 1.812, 5.436], [-4.699, 4.54, 7.393], [-1.557, 4.55, 7.398], [-3.147, 1.807, 7.402], [-6.277, 1.809, 7.376], [-1.559, 2.722, 7.924], [-4.721, 2.733, 7.969], [-6.262, 5.448, 7.98], [-3.135, 5.437, 8.003], [-1.556, 2.72, 9.79], [-4.742, 2.745, 9.858], [-6.224, 5.458, 9.882], [-3.118, 5.425, 9.923], [-0.011, 1.82, 10.483], [-3.14, 1.823, 10.461], [-1.513, 4.527, 10.544], [-4.687, 4.525, 10.737], [-3.102, 2.791, 12.673], [-0.511, 3.892, 12.75], [-4.551, 4.445, 13.27], [-1.174, 1.714, 13.467], [-5.238, 1.201, 13.71], [-2.689, 0.073, 14.214], [-3.522, 2.344, 14.892], [-0.411, 5.101, 14.803], [-1.199, 2.894, 15.452], [-4.906, 3.956, 15.75], [-5.68, 1.672, 16.263], [-2.63, 4.399, 16.408], [-3.388, 1.162, 16.887], [-0.791, 0.133, 17.243], [-1.556, 2.347, 17.826], [-4.812, 5.081, 17.876], [-5.577, 2.831, 18.393], [-2.98, 3.905, 18.77], [-3.762, 1.654, 19.243], [-0.689, 4.397, 19.333], [-1.442, 1.217, 19.927], [-5.19, 0.139, 20.274], [-5.947, 2.32, 20.979], [-2.876, 5.114, 20.828]]}}], "notes_on_the_results": {"notes": ["the search could add or remove atoms at the chemical potentials given, as if from a reservoir, and the interface energy includes what that gained; had the two crystals been their only source, with pure elements left over or the alloy's proportions shifted, the same cells would give 1.68 J/m², or less if those elements reacted in turn"]}, "run_times": ["structure search with the learned potential PET-MAD, 2 runs (106 to 107 atoms): 624 to 632 s each on 16 vCPUs (AMD EPYC).", "r²SCAN relaxation of a contact's cell in our DFT code, 2 runs (106 to 107 atoms): 367 to 491 s each on 16 vCPUs (Intel Xeon).", "r²SCAN single point of a contact's cell in our DFT code, 2 runs (106 to 107 atoms): 157 to 159 s each on 16 vCPUs (Intel Xeon).", "r²SCAN single point of the bulk semiconductor in our DFT code (4 atoms): 4 s on 16 vCPUs (AMD EPYC).", "r²SCAN single points of the bulk references in our DFT code, 3 runs (1 to 8 atoms): 5 to 21 s each on 8 vCPUs (AMD EPYC, Intel Xeon).", "r²SCAN single points of the bulk references in our DFT code, 4 runs (1 to 4 atoms): 4 to 7 s each on 16 vCPUs (AMD EPYC, Intel Xeon)."]}